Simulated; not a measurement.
{"film": "amorphous In–Ga oxide (In:Ga = 1:5)", "defect": "one H in an oxygen vacancy", "method": "Plane-wave PAW DFT in VASP 6.6.1, with the potentials In_d, Ga_d_GW, Zn, O and H, at 450 eV, in a periodic amorphous cell of about 72 metal atoms, made self-consistent at the one k-point (¼, ¼, ¼). Each run begins with a rough one in PBEsol, which in a charged cell gives a BRMIX warning, as it starts from neutral atoms. Every run is a single point at a structure that r²SCAN relaxed in our DFT code, in a cell that a learned potential had quenched. A defect's structure is a minimum from a search about one site. It needn't be the lowest there, nor its charge the stable one. The cell has one defect for about 100 O, and a uniform background cancels any charge. Its O are matched to the perfect film's by the least movement, which also names any vacant site, and a distance from the defect is from the nearest of that site and its H. r²SCAN and LAK are meta-GGAs, and HSE06 is a screened hybrid. A shift is a core electron's binding energy, as XPS sees it, less its element's mean in the perfect cell. An initial-state shift has no hole, and is that of the depth of r²SCAN's 1s level, for the metals too. A shift with the hole comes from the cost in total energy of taking an electron from one atom's O 1s, In 3d, Ga 2p or Zn 2p shell and out of the cell, while the valence electrons relax, without spin, and the atoms and the other core electrons are held. That cost less the 1s level's depth is set against its mean over eight O, or two atoms of that metal, drawn at random from the perfect cell, and the difference is added to the initial-state shift. A defect's cell is aligned with the perfect one on the levels of the half of the atoms that lie furthest from the defect. The atoms described are any hydroxyl's O, the nearest metal to any H on metal and, where electrons are trapped, the nearby metal or pair of metals whose spheres gain most s electrons in r²SCAN. Beside an H, those must also match the metals that hold the electrons in our DFT code. If that leaves no O or no metal, the most changed one is added, which is that within 4 Å whose 1s level the defect moves most, up or down. In, Ga and Zn count as bonded to O within 2.65, 2.35 and 2.5 Å, and to H within 2.45, 2.2 and 2.25, and H to O within 1.3.", "film's_making": "The film is modelled by 8 cubic, periodic and stoichiometric cells of 180 atoms, with no surface and no hydrogen of their own. A learned potential cooled each from a melt, at 10 K/ps from 1,900 to 700 K, at no pressure. r²SCAN relaxed the cells to zero pressure, though a cube keeps a shear stress of about 1 GPa, and aged them: it put a vacancy (neutral, and +2) or a proton at each O, or a hydride beside each metal atom, relaxed, undid that and relaxed again, and kept any form that was over 0.04 eV lower with no O–O or metal–metal bond. A wider search can still find lower ones. A sputtered or ALD film isn't made so, and its structure may differ.", "known_errors": "An initial-state shift can have the wrong sign beside a defect: in our first 450 or so defects, r²SCAN's hole added 0.4 to 1.0 eV at a hydroxyl, and took 0.3 to 1.0 eV from a metal with trapped electrons, 0.2 ± 0.1 from a hydride's metal and 0.1 ± 0.2 from an O beside a vacancy. Beside a charged defect that was alone, with no free carriers, the shifts would be roughly 0.2 eV higher for each positive charge and lower for each negative one, which can be 100% of them, and that isn't added. The few drawn atoms leave the zero of the shifts with a hole unsure by about 0.04 eV, or 8% of a shift of 0.5 eV. In five defects' cells, a cutoff of 600 eV or four k-points moved r²SCAN's shifts by at most 0.01 eV, or 2% of their mean size. Between gases, such shifts were within about 5% of those of PySCF with all electrons, though each metal had only two or three gases. No larger cell was tried, and no second code has repeated a film.", "lab_check": "Against hydroxyls' measured O 1s shifts in eight crystalline hydroxides and oxyhydroxides, r²SCAN's were 14% (0.16 eV) off on average, mostly too small, which passes our bar of 25%. LAK's and HSE06's were 12% off. In amorphous InGaZnO₄, ZnGa₂O₄ and ZnAl₂O₄, seven separations of O 1s from a metal's line, less the same in that metal's own oxide, were 92% (0.23 eV) off in r²SCAN, which misses that bar, though the sources themselves scatter by 0.1 to 0.3 eV. The shifts of metal–metal bonds in GaSe and InSe had the right sign and were 33% too small, but are too few for a test. No shift at a vacancy or a hydride was checked.", "series": "XPS shifts: single H atoms in oxygen vacancies in amorphous In–Ga oxide (In:Ga = 1:5)", "cell": {"name": "cell 4, site 140", "atoms_with_no_defect": "In12 Ga60 O108", "side_Å": 13.06, "film's_density_g/cm³": 5.5}, "charge": "+1", "hydrogen_is": "H on metal", "metals_about_the_vacant_site_in_the_perfect_film": "Ga4", "atoms_within_4_Å_of_the_defect_or_described_below,_by_their_numbers_in_this_cell,_xyz_in_Å": "the vacant site: -0.09 0.24 0.21; H 179: 0.00 0.00 0.00; Ga 66: 1.57 -0.60 -0.17; Ga 23: -0.87 -0.62 -1.54; O 139: 2.06 0.86 0.99; O 164: -2.28 -0.70 -0.22; O 117: 0.82 -1.49 -1.72; Ga 37: 0.84 2.04 1.63; O 91: -0.57 1.10 -2.26; Ga 15: -2.38 -0.08 1.52; O 81: -0.26 2.94 0.45; O 131: 1.41 -2.20 0.89; O 140: -1.27 -1.12 2.59; Ga 48: -0.37 2.75 -1.39; O 137: -2.32 1.73 1.59; O 154: -0.20 1.40 3.00; Ga 29: 0.22 -2.13 2.31; O 74: 3.24 -0.27 -0.97; O 159: -1.95 -1.62 -2.69; O 130: 1.27 3.23 -1.89", "about_this_form": ["This form is a minimum in r²SCAN, but not in HSE06. Relaxing it in HSE06 in our DFT code led to another structure, with a move of 0.8 Å. All values here, HSE06's included, are at r²SCAN's structure.", "The film doesn't go back once this defect is undone, so its changes include a lasting rearrangement."], "atoms": [{"line": "O 1s of atom 154", "is": "the most changed O within 4 Å", "neighbours_(and_how_many_O_each_metal_has)": "Ga at 1.79 Å (4 O), Ga at 1.84 Å (4 O), Ga at 1.95 Å (6 O)", "from_the_defect_Å": 3.03, "in_the_perfect_film": "Ga at 1.81 Å (4 O), Ga at 1.89 Å (5 O), Ga at 1.95 Å (5 O)", "moved_from_there_Å": 0.12, "initial-state_shift_in_r²SCAN_eV": -0.24, "of_which_the_change_from_the_perfect_film_eV": -0.4, "shift_with_the_hole_eV": {"r²SCAN": -0.03, "LAK": -0.05, "HSE06": -0.04}}, {"line": "Ga 2p of atom 66", "is": "the nearest metal to an H on metal", "neighbours": "O at 1.88, 1.92, 1.93 and 1.94 Å; H at 1.69 Å; nearest metal Ga at 2.80 Å", "from_the_defect_Å": 1.69, "in_the_perfect_film": "O at 1.90, 1.92, 1.92, 1.93 and 1.93 Å; nearest metal Ga at 2.90 Å", "moved_from_there_Å": 0.08, "initial-state_shift_in_r²SCAN_eV": 0.04, "of_which_the_change_from_the_perfect_film_eV": 0.13, "shift_with_the_hole_eV": {"r²SCAN": -0.09, "LAK": -0.08, "HSE06": -0.11}}], "other_atoms_within_4_Å": {"columns": "the atom (and its neighbours), its distance from the defect in Å, its initial-state shift in r²SCAN, and the change in that from the perfect film, in eV", "rows": ["Ga 23 (4 O and 1 H, was 5 O) 1.88 0.18 0.12", "O 139 (InGa2) 2.38 -0.09 0.19", "O 164 (Ga3) 2.39 0.29 0.16", "O 117 (Ga3) 2.42 -0.10 -0.01", "Ga 37 (4 O, was 5 O) 2.47 -0.18 -0.12", "O 91 (Ga3) 2.58 0.52 0.18", "Ga 15 (4 O) 2.66 -0.21 -0.17", "O 81 (Ga3) 2.71 0.19 0.00", "O 131 (Ga3) 2.76 0.57 0.04", "O 140 (InGa2) 2.98 0.17 -0.10", "Ga 48 (4 O) 2.99 -0.17 0.04", "O 137 (InGa2) 3.01 -0.61 -0.26", "Ga 29 (4 O) 3.15 0.39 -0.03", "O 74 (InGa2) 3.39 0.22 0.09", "O 159 (Ga3) 3.69 -0.23 -0.10", "O 130 (Ga2) 3.90 -1.03 -0.01"]}, "initial-state_shifts_in_r²SCAN_of_the_cell's_107_O": {"mean_change_from_the_perfect_film_of_the_12_within_4_Å_eV": -0.02, "greatest_eV": {"here": 0.98, "at_the_same_sites_in_the_perfect_film": 1.01}, "number_over_+0.8_eV": {"here": 2, "at_the_same_sites_in_the_perfect_film": 3}}, "rough_addition_to_the_shifts_beside_the_defect_if_it_were_alone,_with_no_background_or_free_carriers,_as_a_point_charge_in_the_film's_calculated_static_permittivity_eV": 0.22, "mean_seconds_for_one_hole_on_16_vCPUs,_with_the_last_two_starting_from_r²SCAN's_orbitals": {"the start in PBEsol": 228, "r²SCAN": 329, "LAK": 404, "HSE06": 2770}, "run_times": ["r²SCAN ground state, with core levels and field gradients, in VASP, 2 runs (180 atoms): 662 to 686 s each on 16 vCPUs (Intel Xeon).", "single points with a core hole in r²SCAN, then LAK, then HSE06, in VASP, 2 runs (180 atoms): 3,370 to 4,096 s each on 16 vCPUs (AMD EPYC).", "LAK ground state, with core levels and field gradients, in VASP (180 atoms): 602 s on 16 vCPUs (Intel Xeon).", "HSE06 ground state, with core levels and field gradients, in VASP (180 atoms): 2,896 s on 16 vCPUs (AMD EPYC)."]}